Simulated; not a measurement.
{"formula": "Mg2Pd5Zn", "space_group": "Pbam", "property": "Bader charges", "method": {"name": "r²SCAN, with Bader's analysis of the density", "program": "our DFT code", "known_error": "In our tests on over 100 crystals, our DFT code's and VASP's mean charges of an element differed by 0.01 e in the median, and by about 0.3 e at most, in perchlorates, where our DFT code's match a calculation with all the electrons."}, "notes": ["Sites are numbered by element in the order of the structure's list, and are given only where an element's atoms differ by 0.05 e or more.", "A Bader charge is not an oxidation state: in a salt it's usually smaller, and in an alloy it also counts how the atoms share the space.", "Our own script averages the atoms' charges, and gives any maximum of the density on a bond between two like atoms of a non-metal or metalloid to those atoms.", "Electrons between the atoms, as in an electride, count as an atom's unless the density has a maximum there."], "structure": {"cell": {"a": 5.417, "b": 10.578, "c": 4.164}, "sites": [["Mg", "4g", 0.1687, 0.1379, 0], ["Pd", "2b", 0, 0, 0.5], ["Pd", "4g", 0.1786, 0.3914, 0], ["Pd", "4h", 0.0944, 0.7404, 0.5], ["Zn", "2d", 0, 0.5, 0.5]], "relaxed_in": "r²SCAN", "starting_structure": "a calculated one from the Alexandria database"}, "values": {"mean_charges_e": {"Mg": 1.61, "Pd": -0.72, "Zn": 0.39}, "charges_of_unlike_sites_e": {"Pd1": -0.74, "Pd2": -0.77, "Pd3": -0.66}, "mean_basin_volumes_Å3": {"Mg": 5.3, "Pd": 19.4, "Zn": 11.8}}, "ground_state": {"method": "r²SCAN", "program": "our DFT code", "energy_above_hull_meV_per_atom": 0, "magnetic_order": "none"}, "run_times": {"this_property": ["Our DFT code, r²SCAN single point with Bader charges (16 atoms, 378 k-points): 24 s on 16 vCPUs (AMD EPYC)."]}}